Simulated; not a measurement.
{"formula": "BaCaWF7", "space_group": "P2_1/c", "property": "Bader charges", "method": {"name": "r²SCAN+U (U = 3 eV on W), with Bader's analysis of the density", "program": "our DFT code", "known_error": "In our tests on over 100 crystals, our DFT code's and VASP's mean charges of an element differed by 0.01 e in the median, and by about 0.3 e at most, in perchlorates, where our DFT code's match a calculation with all the electrons."}, "notes": ["A Bader charge is not an oxidation state: in a salt it's usually smaller, and in an alloy it also counts how the atoms share the space.", "Our own script averages the atoms' charges, and gives any maximum of the density on a bond between two like atoms of a non-metal or metalloid to those atoms.", "The values leave out spin–orbit coupling.", "The remaining notes are on the crystal's structure and ground state.", "The gap in r²SCAN+U may be too narrow, but a U on Mo or W can also open a gap in a crystal that is really a metal.", "The magnetic orders were compared without spin–orbit coupling, which is strong on W, and can change which is lowest.", "r²SCAN+U can choose the wrong magnetic order, or give one to a crystal that really has none."], "caution": "The crystal's structure or ground state is in some doubt; see the notes after the results.", "structure": {"cell": {"a": 5.749, "b": 10.933, "c": 9.673, "beta": 90.62}, "sites": [["Ba", "4e", 0.2273, 0.151, 0.4769], ["Ca", "4e", 0.1946, 0.572, 0.3581], ["W", "4e", 0.3049, 0.656, 0.7035], ["F", "4e", 0.0035, 0.7438, 0.7747], ["F", "4e", 0.0851, 0.5183, 0.1465], ["F", "4e", 0.1595, 0.5073, 0.6005], ["F", "4e", 0.2034, 0.7346, 0.5185], ["F", "4e", 0.3869, 0.1055, 0.8891], ["F", "4e", 0.4184, 0.5588, 0.8746], ["F", "4e", 0.4873, 0.6931, 0.279]], "relaxed_in": "r²SCAN+U (U = 3 eV on W)", "starting_structure": "a calculated one from the Alexandria database"}, "values": {"mean_charges_e": {"Ba": 1.76, "Ca": 1.69, "W": 2.19, "F": -0.81}, "mean_basin_volumes_Å3": {"Ba": 24.6, "Ca": 11.6, "W": 13.7, "F": 14.6}}, "ground_state": {"method": "r²SCAN+U", "program": "our DFT code", "energy_above_hull_meV_per_atom": 67, "magnetic_order": "antiferromagnetic", "kind_of_order_is_decided_in_this_method": false}, "notes_on_the_results": {"notes": ["The remaining notes are on the crystal's structure and ground state.", "The lowest calculated mixture of competing phases rests on the fitted energy of W, with which that metal's compounds are usually off by 0.1 eV for each of its atoms, and seldom by over 0.3. Alloys and other metal-rich compounds of W are left out in r²SCAN+U, and one of them might lower the mixture.", "The magnetic order is undecided, since the lowest states are too close to rank with confidence.", "The gap depends on the order: in r²SCAN+U and on the same k-points, another state, with a net moment of 1.5 μB per formula unit, has a gap that is 0.13 eV narrower.", "The ground state's band edges weren't searched for again with spin–orbit coupling, so its gap with that may be too wide."]}, "run_times": {"this_property": ["Our DFT code, r²SCAN+U single point with Bader charges (40 atoms, 60 k-points, spin-polarised): 82 s on 16 vCPUs (AMD EPYC)."]}}